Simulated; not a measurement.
{"formula": "Ba4SrCa15", "space_group": "P4/mmm", "property": "electric field gradients and quadrupole couplings", "method": {"name": "r²SCAN", "program": "dft", "known_error": "In our tests on 74 crystals, 83 quadrupole couplings of various elements lay typically 10% from the measured ones, and within 25% four times in five, though small ones can be far off."}, "caution": "Some of these results are doubtful; see the notes after them.", "values": {"sites": null}, "structure": {"cell": {"a": 5.769, "c": 28.895}, "sites": [["Ba", "2g", 0, 0, 0.1973], ["Ba", "2g", 0, 0, 0.3992], ["Sr", "1a", 0, 0, 0], ["Ca", "1c", 0.5, 0.5, 0], ["Ca", "2e", 0, 0.5, 0.5], ["Ca", "2h", 0.5, 0.5, 0.1971], ["Ca", "2h", 0.5, 0.5, 0.399], ["Ca", "4i", 0, 0.5, 0.0965], ["Ca", "4i", 0, 0.5, 0.2982]], "relaxed_in": "r²SCAN", "starting_structure": "a calculated one from the Alexandria database"}, "ground_state": {"method": "r²SCAN", "program": "dft", "energy_above_hull_meV_per_atom": 40, "magnetic_order": "none"}, "notes_on_the_results": {"notes": ["The gradients are for atoms at rest. Vzz is the tensor's principal value of largest size, in 10²¹ V/m², and η its asymmetry. C_Q is the size of eQVzz/h, for ¹³⁷Ba, which has spin 3/2 and Q = +236 mb (Stone, IAEA, INDC(NDS)-0833, 2021). A site's number counts its element's sites in the structure's order. None is given as a value, since a gradient at Ba didn't settle.", "The gradient at Ba1 didn't settle, since its Vzz of about +0.17 changes by 0.05 on a coarser mesh of k-points.", "The gradient at Ba2 didn't settle, since its Vzz of about +0.05 changes by 0.06 on a coarser mesh of k-points.", "Vzz at other sites: Sr −0.31, Ca1 +0.21, Ca2 −0.48, Ca3 −0.78, Ca4 −0.60, Ca5 −0.38, Ca6 −0.49.", "At another element's site that isn't called unsure, a coarser mesh of k-points may change the gradient by up to a quarter, or by 0.04 × 10²¹ V/m² where it is small."]}, "run_times": {"this_property": ["r²SCAN single point with electric field gradients, 2 runs (20 atoms): 12 s (98 k-points) and 30 s (256 k-points) on 16 vCPUs (AMD EPYC)."]}}